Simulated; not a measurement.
{"subject": "Diffusion of one Ti adatom at a B step (with a triangular microfacet) of Al(111)", "series": ["Adatoms at a B step (with a triangular microfacet) of Al(111), in which the adatom changes", "Ti adatoms at a B step (with a triangular microfacet) of metals' close-packed faces, in which the substrate's metal changes"], "substrate": "The cell has Al₉₆ and one adatom, in 11.28 × 13.23 Å at 90°, and is 25.3 Å high. It was cut from the fcc crystal (a = 3.990 Å in r²SCAN+rVV10), with close-packed rows along x, and its lowest 48 atoms are held. The slab is the vicinal (3 3 2) face, whose straight steps have no kinks and lie only five or six rows apart. The clean slab was relaxed in each semilocal method, also from one random shake, which found nothing lower by over 0.02 eV. No other reconstruction was tried, whatever the real face does.", "method": {"r²SCAN+rVV10": "Plane-wave PAW in the DFT code, with a cutoff of 450 eV (the middle of a smooth one), 3 × 3 k-points centred on Γ, Gaussian smearing of 0.15 eV extrapolated to zero, and a dipole correction. Spin is collinear, with a free moment. Each site and saddle is converged to 0.03 eV/Å on DFT's own forces, and each saddle's DFT curvature along its path is negative or nearly zero, unless a doubt says otherwise. Forces had an SCF tolerance of 1e-6 eV an atom, which is looser than the default. Each energy had the default, and the program's search for lower electronic states.", "PBEsol": "Converged in the same way at its own lattice constant (+0.6%), with a cutoff of 420 eV. Its points began at r²SCAN+rVV10's, and it had no search of its own for other sites or paths.", "RPBE": "Converged in the same way at its own lattice constant (+1.9%), with a cutoff of 420 eV. Its points began at r²SCAN+rVV10's, and it had no search of its own for other sites or paths.", "search": "The learned potential PET-MAD-S v1.6.0 and then PET-OMat-S v1.0.0, corrected to this case's 58 r²SCAN+rVV10 points, proposed the structures. From 18 unlike places it found 6 sites and traced 5 paths between sites, and 1 exchange with one surface atom, of which DFT followed the lowest if it came within about 0.6 eV of the hops. Every energy here is DFT's, but which sites a saddle joins, and the stability of each point in other directions, rest on that corrected potential.", "left_out": "The energies have no zero-point or thermal part, and no spin–orbit coupling. The cell is neutral, and the surface has no defects but those named."}, "known_errors": ["Against 5 measured barriers along steps, r²SCAN+rVV10's median error is 35% (0.27 eV), and against 10 measured Ehrlich–Schwoebel barriers it is 0.15 eV (120% of their mean size), with 0.68 eV the worst. PBEsol's are 39% and 136%, and RPBE's 30% and 98%. Always guessing the median measured value would err by 18% and 0.05 eV (44%), so both miss our marks. It was noticed afterwards that one measured descent probably counts from a trap at the step's brink. Counted so, r²SCAN+rVV10's median error falls to 0.10 eV (85%), which still misses. Real steps have kinks, at which descent can be easier. On flat faces, mostly of metals, r²SCAN+rVV10's barriers have a median error of 26% against 87 measurements, which misses our mark of 20%.", "Against 26 measured adsorption energies of metal atoms, nearly all on metals, r²SCAN+rVV10's median error is 26% (0.53 eV; always guessing the measured median gives 15%), and it binds too strongly in 21. That misses our mark of 10%.", "A harder search from other starts, begun on another potential, was made for 7 random cases of this sort (1 slower one had not ended, and may do worse). It changed none of 27 barriers by over 0.03 eV, and 1 more had a value in only one of the searches. Rearranged structures are only met by chance, and it met one over 0.1 eV below the usual search's lowest in none of those cases.", "In 4 random cases at steps, one more layer with a finer k-mesh and more vacuum changed barriers by a mean of 0.02 eV (4% of their mean size) and at most 0.05 eV, and adsorption energies by a mean of 0.01 eV (1% or less of their mean size) and at most 0.01 eV. It changed one case's Ehrlich–Schwoebel barriers by more, from +0.09 to -0.06 eV by a hop, and from -0.07 to -0.16 by exchange. Wider terraces weren't tried. "], "meanings": "An adsorption energy is from the clean slab and the free atom, and is negative where the atom binds. The terrace's hop runs along the step, between the first and second rows behind the edge's own. A barrier for descending counts from the lowest site at the brink, or from the terrace's if the brink has none. An Ehrlich–Schwoebel barrier is the descent's saddle less that of the terrace's hop. In an exchange the adatom takes the place of an atom of the edge, and pushes it out to the step's foot. Exchange on the terrace and along the foot isn't covered, though on some (100) faces it is the terrace's easier move.", "doubts": ["Some of these results are doubtful; see the notes after them."], "energies_eV": {"barrier for hopping along the step's foot": {"r²SCAN+rVV10": 0.243, "PBEsol": 0.185, "RPBE": 0.194}, "barrier for descending by a hop": {"r²SCAN+rVV10": 0.659, "PBEsol": 0.742, "RPBE": 0.593}, "barrier for descending by exchange": {"r²SCAN+rVV10": 0.028, "PBEsol": 0.062, "RPBE": 0.065}, "energy at the step's foot, from the terrace": {"r²SCAN+rVV10": -1.078}, "adsorption energy at the step's foot": {"r²SCAN+rVV10": -3.935, "PBEsol": -4.828, "RPBE": -3.942}, "adsorption energy in the rearranged structure": {"r²SCAN+rVV10": -4.963}}, "not_found": ["r²SCAN+rVV10 has no barrier for hopping on the terrace, as it didn't converge on a saddle at the top of the path."], "agreement_between_methods": ["The barrier for hopping along the step's foot spans 0.058 eV among these 3 methods, or 28% of their mean size.", "The adsorption energy at the step's foot spans 0.893 eV among these 3 methods, or 21% of their mean size.", "Of descent by a hop and descent by exchange, descent by exchange is lower in r²SCAN+rVV10, PBEsol and RPBE.", "They agree on the sign of each energy that more than one of them gives."], "rates_per_second": {"about": "At 25, 100, 250 and 400 °C, for crossing one copy of that saddle from the site that its barrier counts from, by transition-state theory with no tunnelling or recrossing. Every method takes r²SCAN+rVV10's prefactors, which treat the adatom alone, on a held slab, as a quantum harmonic oscillator. The prefactors haven't been checked against measurements, and an error of 0.1 eV in a barrier changes a rate 49-fold at 25 °C and 5.6-fold at 400 °C.", "hopping along the step's foot": {"prefactor": "2.9e12, 2.9e12, 2.9e12, 2.8e12 (assumed to be that for descending by a hop, so these rates may be tenfold off or more)", "r²SCAN+rVV10": "2.2e8, 1.5e9, 1.3e10, 4.3e10", "PBEsol": "2.1e9, 9.1e9, 4.7e10, 1.2e11", "RPBE": "1.5e9, 6.9e9, 3.9e10, 1.0e11", "fastest_over_slowest": "9.6, 6.1, 3.6, 2.7"}, "descending by a hop": {"prefactor": "2.9e12, 2.9e12, 2.9e12, 2.8e12 (from vibrations of 2.6, 3.9 and 5.7 THz at the site, and 4.2 and 4.9 THz across the saddle)", "r²SCAN+rVV10": "2.1e1, 3.6e3, 1.3e6, 3.3e7", "PBEsol": "8.3e-1, 2.7e2, 2.0e5, 7.9e6", "RPBE": "2.7e2, 2.8e4, 5.5e6, 1.0e8", "fastest_over_slowest": "3.3e2, 1.0e2, 27, 13"}, "descending by exchange": {"prefactor": "2.9e12, 2.9e12, 2.9e12, 2.8e12 (assumed to be that for descending by a hop, so these rates may be tenfold off or more)", "note": "The barrier is under 3 kT from 25 °C in r²SCAN+rVV10, PBEsol and RPBE. The motion is then no longer by separate hops, and the rate is only a scale.", "r²SCAN+rVV10": "9.7e11, 1.2e12, 1.5e12, 1.8e12", "PBEsol": "2.6e11, 4.2e11, 7.2e11, 9.8e11", "RPBE": "2.3e11, 3.8e11, 6.7e11, 9.3e11", "fastest_over_slowest": "4.2, 3.2, 2.3, 1.9"}}, "sites_and_saddles_in_r²SCAN+rVV10": {"terrace site": {"nearest_neighbours_A": "2 Al at 2.59, 1 Al at 2.82, 1 Al at 3.03", "distance_beyond_the_edge's_row_A": -4.62, "height_over_the_edge's_row_A": 1.97, "most_displaced_atom_of_the_slab": "Al, by 0.24 Å", "adatom's_Hirshfeld_moment_muB": 2.05, "cell's_moment_muB": 2.18, "change_in_the_work_function_eV": -0.51, "atoms_around_the_adatom_A": "Ti 0.00 0.00 0.00; Al 1.56 0.18 -2.06; Al -1.56 0.18 -2.06; Al 0.00 2.44 -1.41; Al 0.00 -2.11 -2.17; Al 2.86 2.55 -1.52; Al -2.86 2.55 -1.52"}, "site at the brink": {"energy_over_the_terrace_site_eV": 0.044, "nearest_neighbours_A": "2 Al at 2.60, 1 Al at 2.79, 1 Al at 3.00", "distance_beyond_the_edge's_row_A": -2.2, "height_over_the_edge's_row_A": 1.95, "most_displaced_atom_of_the_slab": "Al, by 0.23 Å", "adatom's_Hirshfeld_moment_muB": 2.0, "cell's_moment_muB": 2.12, "change_in_the_work_function_eV": -0.56, "atoms_around_the_adatom_A": "Ti 0.00 0.00 0.00; Al 1.58 0.17 -2.06; Al -1.58 0.17 -2.06; Al 0.00 2.39 -1.45; Al 0.00 -2.11 -2.12; Al 2.87 2.52 -1.51; Al -2.87 2.52 -1.51"}, "saddle of the descent by a hop": {"energy_over_the_terrace_site_eV": 0.703, "nearest_neighbours_A": "2 Al at 2.65", "distance_beyond_the_edge's_row_A": 1.01, "height_over_the_edge's_row_A": 1.85, "most_displaced_atom_of_the_slab": "Al, by 0.21 Å", "adatom's_Hirshfeld_moment_muB": 2.41, "cell's_moment_muB": 2.59, "change_in_the_work_function_eV": -0.71, "adatom's_rough_share_of_the_motion_along_the_path": 0.94, "atoms_around_the_adatom_A": "Ti 0.00 0.00 0.00; Al -1.62 -0.66 -1.99; Al 1.62 -0.65 -1.99; Al 0.00 -2.93 -2.31; Al 0.00 0.70 -3.90; Al 4.31 -0.69 -2.05; Al -4.31 -0.69 -2.05; Al -2.86 -3.05 -2.41; Al 2.86 -3.05 -2.41"}, "saddle of the descent by exchange": {"energy_over_the_terrace_site_eV": 0.072, "nearest_neighbours_A": "1 Al at 2.61, 1 Al at 2.66, 1 Al at 2.67", "distance_beyond_the_edge's_row_A": -1.66, "height_over_the_edge's_row_A": 1.96, "most_displaced_atom_of_the_slab": "Al, by 0.17 Å", "adatom's_Hirshfeld_moment_muB": 2.11, "cell's_moment_muB": 2.26, "change_in_the_work_function_eV": -0.58, "adatom's_rough_share_of_the_motion_along_the_path": 0.64, "atoms_around_the_adatom_A": "Ti 0.00 0.00 0.00; Al 1.40 -0.39 -2.17; Al -0.16 2.07 -1.67; Al -1.62 -0.37 -2.08; Al -0.12 -2.69 -2.29; Al 2.68 1.93 -1.57; Al -2.99 1.98 -1.61"}, "site at the step's foot": {"energy_over_the_terrace_site_eV": -1.078, "nearest_neighbours_A": "1 Al at 2.61, 1 Al at 2.71, 1 Al at 2.73, 1 Al at 2.76, 1 Al at 2.78", "distance_beyond_the_edge's_row_A": 2.36, "height_over_the_edge's_row_A": -0.19, "most_displaced_atom_of_the_slab": "Al, by 0.18 Å", "adatom's_Hirshfeld_moment_muB": 1.34, "cell's_moment_muB": 1.51, "change_in_the_work_function_eV": -0.22, "atoms_around_the_adatom_A": "Ti 0.00 0.00 0.00; Al 0.17 -1.06 -2.39; Al -1.30 1.44 -1.89; Al -1.31 -2.39 -0.16; Al 1.57 1.38 -1.81; Al 1.57 -2.29 -0.20; Al -2.64 -0.95 -2.14; Al 2.99 -0.97 -2.24; Al 0.15 3.78 -1.43"}, "saddle along the step's foot": {"energy_over_the_terrace_site_eV": -0.835, "nearest_neighbours_A": "2 Al at 2.60, 1 Al at 2.64, 1 Al at 2.72, 1 Al at 2.91", "distance_beyond_the_edge's_row_A": 1.88, "height_over_the_edge's_row_A": -0.34, "most_displaced_atom_of_the_slab": "Al, by 0.83 Å", "adatom's_Hirshfeld_moment_muB": 1.33, "cell's_moment_muB": 1.48, "change_in_the_work_function_eV": -0.1, "adatom's_rough_share_of_the_motion_along_the_path": 0.39, "atoms_around_the_adatom_A": "Ti 0.00 0.00 0.00; Al 1.14 -0.59 -2.26; Al -0.37 -2.50 0.60; Al -0.38 1.94 -1.74; Al -1.73 -0.52 -2.04; Al 2.31 -1.77 -0.04; Al 2.39 1.71 -1.41; Al -3.03 -1.86 0.02; Al -0.32 -2.95 -2.32; Al -3.19 1.84 -1.62"}, "rearranged structure": {"energy_over_the_terrace_site_eV": -2.105, "nearest_neighbours_A": "1 Al at 2.72, 1 Al at 2.73, 1 Al at 2.76, 1 Al at 2.78, 1 Al at 2.79, 1 Al at 2.80, 2 Al at 2.84", "distance_beyond_the_edge's_row_A": 0.09, "height_over_the_edge's_row_A": -0.05, "most_displaced_atom_of_the_slab": "Al, by 2.81 Å, with its neighbours 2 Al at 2.67, 1 Ti at 2.73, 2 Al at 2.75 Å", "adatom's_Hirshfeld_moment_muB": 0.62, "cell's_moment_muB": 0.72, "change_in_the_work_function_eV": 0.01, "atoms_around_the_adatom_A": "Ti 0.00 0.00 0.00; Al 0.02 -1.15 -2.47; Al -1.44 2.29 0.33; Al 1.46 1.28 -1.96; Al -1.40 -2.37 -0.32; Al -1.38 1.20 -2.11; Al 1.41 -2.39 -0.33; Al -2.84 -0.07 0.05; Al 2.84 -0.06 0.06; Al -2.83 -1.16 -2.50; Al 2.84 -1.15 -2.49; Al 0.05 3.66 -1.52"}}, "clean_surface": {"work_function_eV": {"r²SCAN+rVV10": 4.13, "PBEsol": 4.11, "RPBE": 3.99}}, "free_atom": {"moment_muB": {"r²SCAN+rVV10": 4.0, "PBEsol": 4.0, "RPBE": 3.7}, "note": "Each is that method's lowest state, while the real atom has 2 unpaired electrons (by ASE's table)."}, "notes_on_the_results": {"doubts": ["The search met a structure in which the atom has gone beneath the surface, or displaced or reacted with its atoms, and which is 1.03 eV lower in r²SCAN+rVV10. So any barriers are those of a metastable adatom. In r²SCAN+rVV10 that structure is the exchange's end.", "The methods give the adatom unlike spins at its lowest site, with 1.3 μB in r²SCAN+rVV10, 0.0 μB in PBEsol and 0.4 μB in RPBE."]}, "run_times": ["r²SCAN+rVV10 relaxation of a bulk metal in the DFT code (1 atoms): 7 s on 8 vCPUs (AMD EPYC).", "r²SCAN+rVV10 relaxation of a clean slab (96 atoms): 130 s on 16 vCPUs (AMD EPYC).", "search for sites and paths on the learned potential PET-MAD-S v1.6.0 (97 atoms): 959 s on 8 vCPUs (AMD EPYC).", "r²SCAN+rVV10 single points that steer the search in the DFT code, 11 runs (97 atoms): 10 to 25 s each on one H100.", "search for sites and paths on the learned potential PET-OMat-S v1.0.0, corrected to the DFT points so far, 5 runs (97 atoms): 148 to 469 s each on 8 vCPUs (AMD EPYC, Intel Xeon).", "r²SCAN+rVV10 points that settle a minimum, and its search for lower states, in the DFT code, 5 runs (97 atoms): 26 to 35 s each on one H100.", "r²SCAN+rVV10 points that settle a saddle, and its search for lower states, in the DFT code, 6 runs (97 atoms): 34 to 200 s each on one H100.", "r²SCAN+rVV10 single point of a clean slab, with the search for lower states, in the DFT code (96 atoms): 420 s on 16 vCPUs (Intel Xeon Platinum 8488C).", "r²SCAN+rVV10 states of a free atom in the DFT code (1 atoms): 146 s on 8 vCPUs (AMD EPYC).", "r²SCAN+rVV10 single points for the adatom's vibrations in the DFT code, 2 runs (97 atoms): 34 to 45 s each on one H100.", "PBEsol relaxation of a bulk metal in the DFT code (1 atoms): 5 s on 8 vCPUs (AMD EPYC).", "PBEsol relaxation of a clean slab, 2 runs (96 atoms): 25 to 84 s each on 16 vCPUs (AMD EPYC).", "PBEsol single point of a clean slab, with the search for lower states, in the DFT code (96 atoms): 185 s on 16 vCPUs (Intel Xeon 6975P-C).", "PBEsol states of a free atom in the DFT code (1 atoms): 24 s on 8 vCPUs (AMD EPYC).", "PBEsol points that settle a minimum, and its search for lower states, in the DFT code, 2 runs (97 atoms): 25 to 38 s each on one H100.", "PBEsol points that settle a saddle, and its search for lower states, in the DFT code, 3 runs (97 atoms): 36 to 40 s each on one H100.", "RPBE relaxation of a bulk metal in the DFT code (1 atoms): 6 s on 8 vCPUs (AMD EPYC).", "RPBE relaxation of a clean slab, 2 runs (96 atoms): 47 to 169 s each on 16 vCPUs (Intel Xeon, Intel Xeon 6975P-C).", "RPBE single point of a clean slab, with the search for lower states, in the DFT code (96 atoms): 133 s on 16 vCPUs (AMD EPYC).", "RPBE states of a free atom in the DFT code (1 atoms): 65 s on 8 vCPUs (AMD EPYC).", "RPBE points that settle a minimum, and its search for lower states, in the DFT code, 2 runs (97 atoms): 32 s each on one H100.", "RPBE points that settle a saddle, and its search for lower states, in the DFT code, 3 runs (97 atoms): 30 to 56 s each on one H100."]}